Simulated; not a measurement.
{"subject": "Segregation of B as an interstitial to the metastable form of the Σ5 (310)[001] symmetric tilt boundary of CuAl2 (θ phase)", "series": ["Guests as interstitials at the metastable form of the Σ5 (310)[001] symmetric tilt boundary of CuAl2 (θ phase), in which the guest changes", "B as an interstitial at the grain boundaries of CuAl2 (θ phase), in which the boundary changes"], "method": "Plane-wave PAW r²SCAN, at a cutoff of 450 eV, with no spin–orbit coupling, zero-point energy or entropy. The periodic cell has 168 sites and one guest for every 0.91 nm² of the boundary, 9.6 Å from its images. Its size is fixed, and its second boundary, whose atoms are held, is 13.4 Å away. The learned potential PET-MAD proposed forms at the boundary from 66 starts. r²SCAN relaxed 6 of those forms, mostly the likeliest to be lowest. The perfect crystal, in a cell of 96 sites, was searched likewise. The potential also started the guest on the host's sites, with that atom pushed into a hole or onto the face, and in further holes. Forms that DFT found lower from those are included. Throughout, the perfect crystal included, the guest is an added atom. It may prefer another sort of site, which isn't compared here. A guest beside a vacancy wasn't tried, and a large one may lie lower there. Relaxations ran to 0.015 eV/Å, looser than the program's default, on 4 k-points with a Gaussian smearing of 0.25 eV. Each energy is a single point on 23 k-points, at a smearing of 0.15 eV, with a search for lower electronic states, extrapolated to no smearing. In those the program solves a few k-points and interpolates to the rest, which isn't its default, and the search's trials take a coarser mesh. The other cells' meshes are about as dense. The other methods are such single points on r²SCAN's lowest structures, scaled to their own volume of CuAl2: PBEsol (360 eV, lengths × 1.0011) and RPBE (360 eV, lengths × 1.0199). Neighbours are an element's atoms up to 1.25 times as far as its nearest. A Bader charge is left out where the program warned that the basins are ill-defined. A segregation energy is a form's energy less that of the guest's lowest form in the perfect crystal, so a negative one means that the boundary binds it. Whether the guest would dissolve or precipitate isn't tested.", "known_errors": "In our tests on 6 cases in conducting compounds, twice the area moved the lowest segregation energy by 0.03 eV on average (3% of the mean size, and at most 0.05 eV), and the change in the work of separation by 0.02 eV on average (2% of the mean size, and at most 0.03 eV). Harder searches on other potentials found a form over 0.05 eV lower, in the bulk or at the boundary, in 1 of 20 random cases, and on the faces in 1 of 20. The wider cells were of NiAl, RuAl and TiN, the searches were in those, ZrN and TaN, and neither had a silicide or an antisite. An added guest in a conducting compound has many forms. ", "lab_check": "Too few measurements could be compared to pass or fail our segregation energies in conducting compounds. Against the only one, a loosely measured free energy in NiAl, r²SCAN bound the guest too strongly, by 438% of the measured size.", "clean_boundary": {"method": "r²SCAN", "crystal": "θ phase", "sigma": 5, "disorientation_deg": 36.87, "energy_J_m2": 0.562, "excess_volume_A": 0.13, "work_of_separation_J_m2": 2.14, "roomiest_hole_radius_A": 2.15, "roomiest_hole_radius_in_the_bulk_A": 1.85, "repeat_in_coincidence_cells": 1, "found_by": "A search of 3,098 trials on interatomic potentials, ranked by the learned PET-MAD, varied the grains' slide, the boundary's number of atoms and its repeat, at the crystal's composition. r²SCAN relaxed the lowest candidates, and this is the lowest of those that ended soundly, or the simplest that ties with it. "}, "in_the_perfect_crystal": [{"form": "interstitial", "r²SCAN": {"nearest_site_of_the_clean_cell_A": 1.43, "guest_to_neighbours_A": {"Al": [2.01, 2.11, 2.11, 2.31, 2.38], "Cu": [2.34, 2.34]}, "guest_Voronoi_volume_A3": 10.2, "largest_move_of_the_host_A": 0.59, "guest_Bader_charge_e": -2.77}}, {"form": "interstitial", "r²SCAN": {"nearest_site_of_the_clean_cell_A": 1.49, "guest_to_neighbours_A": {"Al": [2.07, 2.12, 2.12, 2.43, 2.44], "Cu": [2.44, 2.44, 2.44, 2.45]}, "guest_Voronoi_volume_A3": 9.8, "largest_move_of_the_host_A": 0.58, "guest_Bader_charge_e": -2.59, "above_the_lowest_eV": 0.23}}], "at_the_boundary": [{"form": "interstitial, 0.8 Å from the plane", "such_places_per_nm2": 4.39, "r²SCAN": {"nearest_site_of_the_clean_cell_A": 1.76, "guest_to_neighbours_A": {"Al": [2.11, 2.17, 2.27, 2.31, 2.37, 2.5], "Cu": [2.41]}, "guest_Voronoi_volume_A3": 12.0, "largest_move_of_the_host_A": 0.39, "segregation_energy_eV": -0.77}}, {"form": "interstitial, 0.3 Å from the plane", "such_places_per_nm2": 2.2, "r²SCAN": {"nearest_site_of_the_clean_cell_A": 2.06, "guest_to_neighbours_A": {"Al": [2.18, 2.23, 2.3, 2.38, 2.5, 2.52], "Cu": [2.22, 2.24]}, "guest_Voronoi_volume_A3": 11.1, "largest_move_of_the_host_A": 0.24, "guest_Bader_charge_e": -2.77, "segregation_energy_eV": -0.42}}, {"form": "interstitial, 1.6 Å from the plane", "such_places_per_nm2": 2.2, "r²SCAN": {"nearest_site_of_the_clean_cell_A": 1.29, "guest_to_neighbours_A": {"Cu": [2.19, 2.19], "Al": [2.23, 2.24, 2.25, 2.32, 2.32]}, "guest_Voronoi_volume_A3": 10.9, "largest_move_of_the_host_A": 1.04, "guest_Bader_charge_e": -2.59, "segregation_energy_eV": -0.21}}, {"form": "interstitial, 1.5 Å from the plane", "such_places_per_nm2": 2.2, "r²SCAN": {"nearest_site_of_the_clean_cell_A": 2.1, "guest_to_neighbours_A": {"Cu": [2.13, 2.14], "Al": [2.17, 2.22, 2.3, 2.51, 2.54]}, "guest_Voronoi_volume_A3": 11.5, "largest_move_of_the_host_A": 0.13, "segregation_energy_eV": -0.19}}, {"form": "interstitial, 2.7 Å from the plane", "such_places_per_nm2": 2.2, "r²SCAN": {"nearest_site_of_the_clean_cell_A": 1.52, "guest_to_neighbours_A": {"Al": [2.12, 2.15, 2.16, 2.47, 2.48], "Cu": [2.29, 2.29, 2.42, 2.45]}, "guest_Voronoi_volume_A3": 9.7, "largest_move_of_the_host_A": 0.61, "segregation_energy_eV": -0.16}}, {"form": "interstitial, 0.4 Å from the plane", "such_places_per_nm2": 2.2, "r²SCAN": {"nearest_site_of_the_clean_cell_A": 1.79, "guest_to_neighbours_A": {"Al": [2.11, 2.27, 2.33, 2.43, 2.43], "Cu": [2.22, 2.22, 2.43, 2.43]}, "guest_Voronoi_volume_A3": 10.0, "largest_move_of_the_host_A": 0.45, "guest_Bader_charge_e": -2.47, "segregation_energy_eV": -0.14}}], "lowest_form": {"segregation_energy_eV": {"r²SCAN": -0.77, "PBEsol": -0.67, "RPBE": -0.56}, "agreement": "The methods agree on the sign. In r²SCAN, PBEsol and RPBE the boundary binds the guest. They span 0.21 eV, or 27% of the largest."}, "cohesion": {"method": "The cell is parted at the weakest cut that was found for the clean boundary (others may be as weak) by 13 Å of vacuum, with a dipole correction, and relaxed. The change in the work of separation is the guest's energy on the faces less that in its lowest form at the boundary (Rice and Wang's measure), so a positive one strengthens it and a negative one embrittles it. This is ideal brittle parting, with no plasticity, and it matters only as far as the guest gathers there. r²SCAN relaxed 9 of the potential's forms on the faces.", "lab_check": "Too few measurements could be compared to pass or fail our changes to cohesion in conducting compounds. r²SCAN had the right sign for 0 of 2 guests that mechanical tests find to strengthen NiAl's boundaries, or for 2 of 2 with the guest left where the cut finds it. No other compound was checked.", "doubts": ["Some of these results are doubtful; see the notes after them."], "with_the_guest_in_its_lowest_form_on_or_just_under_either_face": {"form": "added, 0.8 Å beneath the outermost plane of a face that ends in Al and Cu, near a site of Al, whose atom it has pushed out", "r²SCAN": {"site_without_the_guest": {"neighbours": "2 Cu at a mean 2.57 Å and 8 Al at a mean 2.92 Å"}, "guest_to_the_pushed_atom_A": 4.34, "guest_off_that_site_A": 1.23, "guest_to_neighbours_A": {"Al": [2.13, 2.15, 2.17, 2.18, 2.19], "Cu": [2.31]}, "guest_Voronoi_volume_A3": 12.8, "largest_move_of_the_host_but_for_the_pushed_atom_A": 1.74, "change_in_work_function_eV": -0.16, "segregation_energy_eV": -0.79}}, "with_the_guest_left_where_that_cut_finds_it": {"form": "added, 0.5 Å beneath the outermost plane of a face that ends in Al and Cu, though open to the vacuum", "r²SCAN": {"guest_to_neighbours_A": {"Al": [2.13, 2.15, 2.17, 2.26, 2.3], "Cu": [2.28]}, "largest_move_of_the_host_A": 0.85, "guest_Bader_charge_e": -3.01, "change_in_work_function_eV": -0.07, "segregation_energy_eV": -0.36}, "change_in_work_of_separation_eV_per_guest": {"r²SCAN": 0.41, "PBEsol": 0.27, "RPBE": 0.3}}, "notes_on_the_results": {"doubts": ["In a form that counts on the faces, the pushed Al atom lies 4.3 Å from the guest. So they're nearly two separate defects, which may gain more by parting further than was allowed."]}}, "structure": {"about": "The lowest form at the boundary, relaxed in r²SCAN, in Å, from the guest outwards. The boundary is normal to z.", "cell": [[9.599, 0.0, 0.0], [-2.4, 9.489, 0.0], [0.0, 0.0, 26.826]], "atoms": "B 0.00 0.00 0.00; Al 1.44 1.43 -0.57; Al -1.25 -0.85 1.56; Al -1.16 1.93 0.32; Al 1.26 -1.09 -1.60; Al -1.08 0.58 -2.03; Cu 0.02 -2.41 0.06; Al 1.12 0.93 2.03; Al 1.26 -2.14 2.31; Cu 0.07 2.96 -1.98; Al -1.13 -2.53 -2.28; Cu -2.34 -2.72 -0.01; Cu 2.46 -2.65 -0.01; Al -3.52 1.10 -0.61; Cu 0.01 -0.47 3.81; Cu 0.03 3.27 2.05; Cu 0.06 -0.85 -3.81; Al 3.63 -0.80 1.42; Al 1.24 1.41 -3.59; Al -3.54 -1.26 -1.67; Cu -2.30 2.89 -1.88; Al -1.18 1.77 3.66; Al 3.80 1.89 0.40; Al -3.60 1.06 2.10; Al 3.69 0.68 -2.17; Cu 2.50 3.03 -1.99; Cu 2.37 3.19 2.00; Cu 2.40 -0.45 3.75; Cu -2.40 -0.44 3.77; Al -1.19 -3.85 2.03; Cu -2.32 -0.84 -3.82; Cu -2.41 3.31 2.06; Cu 2.46 -0.82 -3.81; Al 1.21 4.45 -0.38; Al 1.20 -4.49 0.87; Al -3.61 -2.12 2.22; Al 1.26 -4.24 -1.82; Al 3.63 -2.47 -2.26; Al -1.19 -2.61 4.30; Al -3.50 1.40 -3.59; Al 1.27 -3.05 -4.17; Al -1.13 3.23 -4.19; Al 3.59 1.75 3.68; Cu 4.82 -2.67 0.00; Al -1.13 0.79 -5.35; Al 1.22 1.14 5.42; Al -3.53 4.46 -0.39; Al 3.63 -3.90 2.03; Al 1.23 3.58 4.29; Al -3.52 -4.23 -1.84; Cu -4.73 2.91 -1.89; Al -3.58 -4.62 0.84; Al 1.26 4.62 -3.54; Al 1.22 -1.97 5.50; Al 1.23 -4.56 3.65; Al -1.12 -2.39 -5.48; Cu 4.81 -0.46 3.75; Al 3.61 -2.62 4.28; Cu -4.77 3.29 2.16; Al -1.17 -0.16 6.07; Al 1.26 -0.62 -6.06; Cu 4.86 -0.85 -3.84; Al -3.53 -3.04 -4.19; Al 3.69 3.22 -4.19; Al 3.67 0.79 -5.35; Al -3.58 1.14 5.42; Al -3.57 3.58 4.33; Al 1.27 2.62 -5.99; Al -3.51 4.54 -3.50; Al -3.57 -4.53 3.64; Al -3.59 -1.96 5.49; Al -1.16 3.01 6.07; Al 3.67 -2.39 -5.49; Al -3.53 -0.63 -6.06; Al 3.63 -0.16 6.06; Cu 0.03 -4.24 5.83; Cu 0.07 -4.63 -5.75; Al -3.53 2.62 -5.99; Cu -2.37 -4.22 5.84; Cu 2.43 -4.23 5.83; Cu 0.07 1.03 -7.58; Al 3.64 3.02 6.08; Cu -2.32 -4.63 -5.74; Cu 2.48 -4.62 -5.77; Cu 0.05 1.46 7.68; Al -1.15 -2.56 7.33; Cu -2.32 1.02 -7.57; Cu 2.48 1.02 -7.57; Al 1.26 -0.77 7.91; Al 1.28 -3.01 -7.36; Al -1.12 -1.25 -7.91; Al -1.13 3.28 -7.34; Cu -2.35 1.46 7.68; Cu 2.44 1.46 7.67; Al 1.24 3.69 7.44; Al 3.65 -2.57 7.32; Cu 4.83 -4.24 5.81; Al -3.55 -0.77 7.90; Al -3.52 -3.02 -7.36; Al 3.68 -1.24 -7.92; Al 3.68 3.27 -7.35; Cu 4.88 -4.63 -5.76; Cu -4.73 1.02 -7.58; Al -3.56 3.68 7.44; Al 1.25 -3.97 8.05; Cu -4.75 1.45 7.68; Al -1.12 -4.34 -8.00; Al 1.28 -0.60 -9.11; Al -1.15 -0.11 9.26; Al 1.28 2.69 -9.08; Al -3.55 -3.97 8.05; Al -3.52 -0.60 -9.11; Cu 0.07 -2.32 9.55; Al 3.68 -4.34 -8.02; Al -1.13 3.11 9.27; Al -1.13 1.28 -9.76; Al 3.65 -0.11 9.25; Cu 0.08 -2.75 -9.66; Cu -2.34 -2.32 9.55; Al -3.52 2.69 -9.08; Cu 2.46 -2.32 9.54; Al 1.26 1.78 9.93; Cu -2.32 -2.75 -9.66; Cu 2.48 -2.75 -9.66; Al 3.66 3.11 9.26; Al 3.67 1.28 -9.76; Al -3.54 1.77 9.93; Al -1.12 4.52 -9.75; Al -1.13 -4.56 9.82; Cu 4.87 -2.31 9.55; Cu 4.88 -2.75 -9.66; Al 1.27 -0.66 11.12; Al -1.12 -1.15 -11.21; Al 3.67 -4.56 9.82; Al 1.28 0.61 -11.38; Cu 0.10 2.96 -11.30; Al -3.53 -0.66 11.12; Al -1.12 1.11 11.61; Al 3.68 -1.15 -11.21; Cu -2.34 2.96 -11.30; Al -1.13 -1.93 11.71; Al -3.52 0.61 -11.38; Al 1.28 -3.80 11.24; Cu 2.46 2.96 -11.30; Cu 0.07 3.43 11.54; Al -1.12 -4.29 -11.28; Al 3.68 1.11 11.61; Cu -2.32 3.43 11.53; Al -5.92 4.52 -9.76; Cu 2.48 3.43 11.53; Al 1.28 -2.47 -12.03; Al -3.53 -3.80 11.24; Al 3.67 -1.93 11.71; Cu -4.70 2.96 -11.30; Al 3.68 -4.29 -11.28; Al -1.12 1.33 -12.53; Al -3.52 -2.47 -12.03; Cu -4.73 3.43 11.54; Al 3.68 1.33 -12.53; Al 1.28 1.97 13.14; Cu 0.10 -0.55 13.40; Al -1.12 -4.25 12.85; Cu -2.34 -0.55 13.40; Cu 2.45 -0.55 13.40; Al -3.52 1.97 13.14; Al -1.12 4.34 -13.04; Al 3.68 -4.25 12.85; Al 3.68 4.34 -13.04; Cu 4.90 -0.55 13.40"}, "run_times": ["relaxations with the learned potential PET-MAD, which propose the guest's sites, 4 runs (96 to 168 atoms): 154 to 389 s each on 16 vCPUs (AMD EPYC, Intel Xeon).", "r²SCAN relaxation, 38 runs (96 to 169 atoms): 84 to 1,228 s each on 8 vCPUs (AMD EPYC, Intel Xeon).", "r²SCAN single point, with a search for lower electronic states, in the DFT code, 3 runs (96 to 97 atoms): 322 to 406 s each on 8 vCPUs (AMD EPYC).", "PBEsol stresses of the perfect crystal, for its lattice, in the DFT code (6 atoms): 51 s on 16 vCPUs (AMD EPYC).", "PBEsol single point, with a search for lower electronic states, in the DFT code, 2 runs (96 to 97 atoms): 158 to 214 s each on 8 vCPUs (AMD EPYC).", "RPBE stresses of the perfect crystal, for its lattice, in the DFT code (6 atoms): 49 s on 16 vCPUs (AMD EPYC).", "RPBE single point, with a search for lower electronic states, in the DFT code, 2 runs (96 to 97 atoms): 138 to 186 s each on 8 vCPUs (AMD EPYC).", "r²SCAN single point, with a search for lower electronic states, in the DFT code, 3 runs (168 to 169 atoms): 38 to 41 s each on one H200.", "r²SCAN single point, with a search for lower electronic states, in the DFT code, 6 runs (169 atoms): 602 to 752 s each on 16 vCPUs (AMD EPYC, Intel Xeon).", "PBEsol single point, with a search for lower electronic states, in the DFT code (169 atoms): 283 s on 16 vCPUs (AMD EPYC).", "PBEsol single point, with a search for lower electronic states, in the DFT code, 2 runs (168 to 169 atoms): 19 to 23 s each on one H100.", "RPBE single point, with a search for lower electronic states, in the DFT code (169 atoms): 319 s on 16 vCPUs (Intel Xeon).", "RPBE single point, with a search for lower electronic states, in the DFT code, 3 runs (168 to 169 atoms): 23 to 26 s each on one H100.", "r²SCAN single point, with a search for lower electronic states, in the DFT code (169 atoms): 41 s on one H100.", "PBEsol single point, with a search for lower electronic states, in the DFT code, 2 runs (168 to 169 atoms): 21 to 23 s each on one H200.", "RPBE single point, with a search for lower electronic states, in the DFT code (169 atoms): 24 s on one H200."]}